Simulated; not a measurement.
{"formula": "C21H14O2S", "space_group": "P2_1", "property": "Bader charges", "method": {"name": "r²SCAN+rVV10, with Bader's analysis of the density", "program": "our DFT code", "known_error": "In our tests on over 100 crystals, our DFT code's and VASP's mean charges of an element differed by 0.01 e in the median, and by about 0.3 e at most, in perchlorates, where our DFT code's match a calculation with all the electrons."}, "notes": ["Sites are numbered by element in the order of the structure's list, and are given only where an element's atoms differ by 0.05 e or more.", "A Bader charge is not an oxidation state: in a salt it's usually smaller, and in an alloy it also counts how the atoms share the space.", "Our own script averages the atoms' charges, and gives any maximum of the density on a bond between two like atoms of a non-metal or metalloid to those atoms."], "caution": "The crystal's structure or ground state is in some doubt; see the notes after the results.", "values": {"mean_charges_e": {"C": 0.05, "H": 0.07, "O": -1.16, "S": 0.19}, "charges_of_unlike_sites_e": {"C1": 0.98, "C2": -0.01, "C3": -0.03, "C4": -0.21, "C5": -0.03, "C6": -0.04, "C7": -0.03, "C8": -0.17, "C9": -0.03, "C10": -0.02, "C11": -0.01, "C12": -0.05, "C13": 1.04, "C14": -0.01, "C15": -0.03, "C16": -0.03, "C17": -0.05, "C18": -0.05, "C19": -0.05, "C20": -0.01, "C21": -0.03, "H1": 0.06, "H2": 0.08, "H3": 0.07, "H4": 0.06, "H5": 0.05, "H6": 0.06, "H7": 0.08, "H8": 0.07, "H9": 0.09, "H10": 0.05, "H11": 0.07, "H12": 0.07, "H13": 0.08, "H14": 0.11}, "mean_basin_volumes_Å3": {"C": 10.5, "H": 6.5, "O": 17.9, "S": 24.6}}, "structure": {"cell": {"a": 7.921, "b": 5.795, "c": 16.715, "beta": 97.81}, "sites": [["C", "2a", 0.0209, 0, 0.13], ["C", "2a", 0.0288, 0.7861, 0.1786], ["C", "2a", 0.1102, 0.2689, 0.5996], ["C", "2a", 0.1076, 0.225, 0.7841], ["C", "2a", 0.1425, 0.3196, 0.5232], ["C", "2a", 0.1442, 0.6192, 0.8897], ["C", "2a", 0.1566, 0.8089, 0.9412], ["C", "2a", 0.1642, 0.0552, 0.6352], ["C", "2a", 0.1904, 0.652, 0.186], ["C", "2a", 0.2263, 0.1599, 0.4781], ["C", "2a", 0.2492, 0.8969, 0.5939], ["C", "2a", 0.2577, 0.2071, 0.3986], ["C", "2a", 0.2728, 0.3528, 0.797], ["C", "2a", 0.2802, 0.9443, 0.5143], ["C", "2a", 0.2859, 0.5501, 0.8538], ["C", "2a", 0.3087, 0.9304, 0.9566], ["C", "2a", 0.339, 0.048, 0.3561], ["C", "2a", 0.3643, 0.7849, 0.4693], ["C", "2a", 0.3933, 0.8355, 0.3919], ["C", "2a", 0.4377, 0.6734, 0.8688], ["C", "2a", 0.4489, 0.8632, 0.9201], ["H", "2a", 0.0396, 0.3894, 0.6322], ["H", "2a", 0.0458, 0.8607, 0.9682], ["H", "2a", 0.1007, 0.4829, 0.4956], ["H", "2a", 0.1754, 0.5003, 0.1465], ["H", "2a", 0.2231, 0.5865, 0.2475], ["H", "2a", 0.2168, 0.3718, 0.3719], ["H", "2a", 0.2944, 0.7567, 0.1697], ["H", "2a", 0.2918, 0.7337, 0.6216], ["H", "2a", 0.317, 0.0766, 0.9971], ["H", "2a", 0.3637, 0.0853, 0.2952], ["H", "2a", 0.4065, 0.6223, 0.4971], ["H", "2a", 0.4329, 0.4595, 0.0681], ["H", "2a", 0.4608, 0.7141, 0.3584], ["H", "2a", 0.4536, 0.1191, 0.1593], ["O", "2a", 0.1508, 0.0811, 0.1083], ["O", "2a", 0.3941, 0.2934, 0.764], ["S", "2a", 0.0994, 0.9704, 0.7276]], "relaxed_in": "r²SCAN+rVV10", "starting_structure": "a measured one from the Crystallography Open Database"}, "ground_state": {"method": "r²SCAN+rVV10", "program": "our DFT code", "energy_above_hull_meV_per_atom": 199, "magnetic_order": "none"}, "notes_on_the_results": {"notes": ["The basins leave out 2% of the cell, where the density is under 0.001 electrons per bohr³.", "The remaining notes are on the crystal's structure and ground state.", "In our tests on crystals of molecules, so narrow a gap in r²SCAN+rVV10 was typically 25 to 40% narrower than HSE06's, which may itself be too narrow."]}, "run_times": {"this_property": ["Our DFT code, r²SCAN+rVV10 single point with Bader charges (76 atoms, 60 k-points): 52 s on 16 vCPUs (Intel Xeon)."]}}